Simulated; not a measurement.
{"formula": "TiP2O7", "space_group": "Pa-3", "property": "vacancy", "of": {"defect": "O vacancy", "charge": 0}, "method": {"name": "r²SCAN supercell, relaxed in a fixed cell", "program": "dft", "known_error": "In 25 pure metals the vacancy's energy was 0.3 eV from the measured one on average and up to 1.1 eV off, and O's in twelve oxides 0.8 eV and up to 1.9; no alloy or metallic compound was checked, and of magnetic compounds only two oxides, whose O vacancies were 0.3 and 0.9 eV too high."}, "notes": ["Only the neutral defect was calculated, though in a crystal with a gap a charged one may cost less.", "An element's sites are numbered in the order in which the structure lists them.", "The remaining notes are on the crystal's structure and ground state.", "A real form can lie above another if it is made at high pressure or temperature. DFT can also misrank two forms, as r²SCAN puts rutile above anatase, and hcp Co above bcc.", "In a wide-gap oxide of Ti, V, Nb, Ta, Mo or W, the gap in r²SCAN is typically 0 to 15% below the measured edge of absorption, by our tests."], "values": {"formation_energy_with_its_atom_put_in_its_element_eV": null, "element_as": null, "change_of_net_moment_muB": null}, "structure": {"cell": {"a": 8.142}, "sites": [["Ti", "4a", 0, 0, 0], ["P", "8c", 0.3883, 0.3883, 0.3883], ["O", "4b", 0.5, 0.5, 0.5], ["O", "24d", 0.0583, 0.7129, 0.4147]], "relaxed_in": "r²SCAN", "starting_structure": "a calculated one from the Materials Project"}, "ground_state": {"method": "r²SCAN", "program": "dft", "energy_above_hull_meV_per_atom": 26, "magnetic_order": "none"}, "notes_on_the_results": {"notes": ["Its energy isn't settled. The crystal itself has a lower form, into which the defect lets it relax. With the atom put back, the supercell of 80 atoms relaxes to 7 meV per atom under the crystal, or 0.56 eV in all. There O has moved furthest, by 0.43 Å, and to within 0.1 Å the space group is P-1. In a supercell of 80 atoms that repeats every 11.5 Å, the calculation gave 4.57 eV for the vacancy on O2, against O₂ molecules. The vacancy is set against the supercell relaxed without it, which lies 0.56 eV under the undistorted crystal. A lone vacancy's energy in this crystal may be very different, so nothing here counts as a value. A learned potential (PET-OMat) finds the crystal itself ready to distort, as DFT does, so DFT started from the undistorted crystal. Other minima weren't looked for, and one may be lower.", "The remaining notes are on the crystal's structure and ground state.", "The crystal lies 26 meV per atom above another structure of this formula, one built by analogy with a form of TiAs₂O₇, in space group P2_1/c."]}, "run_times": {"this_property": ["The learned potential PET-OMat, relaxations of a supercell with a vacancy (79 atoms, 2 defect positions): 5.3 min on 16 vCPUs (AMD EPYC).", "r²SCAN relaxation in a fixed cell (79 atoms, 2×2×2 k-mesh, 7 steps): 60 s on 4 vCPUs (Intel Xeon 6975P-C).", "r²SCAN relaxation in a fixed cell, 2 runs (2×2×2 k-mesh): 22 s (80 atoms, 7 steps) and 97 s (79 atoms, 20 steps) on 16 vCPUs (AMD EPYC).", "r²SCAN single point, 8 runs: from 7 s (40 atoms, 16 k-points) to 2.8 min (79 atoms, 16 k-points) on 4 vCPUs, summing to 11 min.", "Together these used 2.8 vCPU-hours.", "Its runs, timed or not, include those on the perfect crystal, but not any shared ones behind its element's energy."]}}